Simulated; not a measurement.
{"material": "amorphous SiO₂/largely crystalline HfO₂ with an oxide layer of 50% Yb and 50% Zr, at 3.6×10¹⁴ cations/cm²", "family": "thinner and thicker dipole layers between amorphous silica and largely crystalline hafnia", "design": {"dopant": "Zr", "codopant": "Yb", "share": 50, "cations": 4}, "added_cations_1e14_per_cm2": {"Yb": 1.81, "Zr": 1.81}, "method": "Learned potentials made this structure. NEP89 quenched the two films, and PET-MAD relaxed them, and then, with every mass set to 25 u, melted the middle of the stack at 5000 K, held it at 3200 K for 4.5 ps, cooled it to 1400 K in 9 ps and then to 100 K, and relaxed it. r²SCAN in VASP at 420 eV (PAW, Γ point, dipole correction) then relaxed it for up to 12 steps, towards 0.12 eV/Å. Atoms tagged 0 stayed where the potentials put them, and those tagged 2 moved as one body. A threshold shift is the vacuum step of a blank, which is the same stack with a layer of HfO₂, less this stack's. The learned potential is poor for open 4f shells, so it melted Lu in place of Yb, and only the DFT relaxation tells the two apart. There Yb is trivalent, with its 4f electrons held in the core, so their levels are left out of the gap. Our DFT code has no PAW file of Eu, Gd or Yb with 4f in the core, so VASP calculated these cells. The undoped ones are our DFT code's. The blank's layer has as many cations as this one. What HSE06 adds to the blank is taken from a blank with eight. No cell was tested for whether bonds still join the silica to the hafnia.", "check_against_measurements": "At this dose the method failed its check. With La, Al and Y, mean shifts from the blank were 0.165 V off, where predicting no shift gives 0.166, though the three came out in the measured order. From the stack with no layer, which wasn't the check's zero, they were 0.05 V off. The measured values were interpolated or scaled from other doses, and the other elements and quantities are unchecked at this one. No measured shift was compared for Yb. No measured shift was compared for Zr.", "limits": "There is no silicon channel, gate metal or fixed charge, and the layer was put at the interface by hand. The potentials have no explicit long-range electrostatics. PET-MAD's energies favour large dipoles more than r²SCAN's do, so it probably exaggerates differences between layers. The slab's free faces can set its gap. The melt's height is fixed by an assumed volume for each oxide, which the added thickness mostly repeats.", "note": "This is one small glass. Its step scatters from glass to glass by 0.6 to 1.2 V, depending on the layer, so only the mean of many is a prediction. A state's shares are of its weight inside VASP's PAW spheres, and another division would give other shares.", "zero_of_the_shifts": "The blank only adds HfO₂ to HfO₂, which should shift nothing, yet its vacuum step lies 0.21 ± 0.05 V from that of the stack with no layer, for an unknown cause. So the zero of these shifts is unsure by about that much, and those from the blank were mostly more negative than the measured ones. This layer's mean shift is negative from the blank and positive from the stack with no layer, so the calculation doesn't show which way it moves a threshold.", "threshold_shift_of_all_cells_V": {"mean": -0.121, "standard_error": 0.069, "cells": 128, "mean_from_the_stack_with_no_layer": 0.092}, "r2SCAN": {"vacuum_step_hafnia_less_silica_eV": -1.256, "slab_gap_eV": 4.196, "highest_filled_state_shares": {"O": 0.94, "Si": 0.0, "Hf": 0.06, "Yb": 0.0, "Zr": 0.0}, "lowest_empty_state_shares": {"O": 0.11, "Si": 0.0, "Hf": 0.74, "Yb": 0.03, "Zr": 0.12}, "threshold_shift_V": -0.099, "largest_force_left_eV_per_angstrom": 0.14, "dopants": {"Yb": {"effective_coordination_number": 4.87, "oxygen_bond_angstrom": 2.16, "share_of_its_oxygens_on_Si": 0.56, "share_of_its_oxygens_on_Hf": 0.56}, "Zr": {"effective_coordination_number": 5.54, "oxygen_bond_angstrom": 2.09, "share_of_its_oxygens_on_Si": 0.36, "share_of_its_oxygens_on_Hf": 0.82}}, "Si_O_Si_bridges": 41, "oxygens_on_one_Si": 14, "O_O_bonds": 0}, "structure_from_the_learned_potentials": {"cell_angstrom": [10.5, 10.5, 28.0], "elements": "O O O O O O Si Si O Si Si O Si Si O O O Si O O O O O Si O Si O O O O O O Si O O Si Si Si O Si O O O O Si O O O Si O O Si Si Si O Si O O O Si O Si O O O Si O O O Si O O O Hf O Hf O O Hf O O O O O Hf Hf O O O O O O Hf O Hf O O O O Hf O O O O O O Hf Hf Hf Hf O O Hf O O O Hf Hf O O O Hf O O O Hf Hf Hf O Hf O O O Hf Hf O O Hf O O O O O Hf Yb O O Zr O Yb O O Zr O O", "tags": "01001011010111000000111110000110010111011001010100001110001000111111111121122112221212221211211211112221111212112222212221212222212112111211211111111111111", "positions_angstrom": [[6.141, 8.973, 7.376], [8.085, 2.306, 13.334], [9.391, 1.949, 9.136], [10.166, 5.298, 6.33], [0.736, 7.638, 9.938], [6.963, 2.756, 8.489], [8.35, 3.211, 9.243], [2.889, 10.017, 12.889], [1.742, 6.793, 5.558], [4.517, 8.741, 10.541], [8.683, 5.002, 6.936], [8.76, 0.561, 11.185], [7.211, 3.637, 13.653], [4.582, 6.627, 15.542], [5.403, 3.307, 6.531], [3.148, 7.397, 7.735], [1.824, 9.548, 8.06], [3.17, 6.574, 6.33], [3.683, 3.306, 8.509], [4.172, 9.455, 9.126], [6.012, 9.017, 11.154], [5.725, 3.454, 13.081], [8.148, 3.722, 10.764], [3.486, 3.254, 10.077], [4.416, 7.156, 10.258], [0.199, 6.823, 6.081], [8.494, 9.266, 6.652], [4.538, 7.1, 5.602], [6.724, 8.22, 5.081], [4.134, 2.081, 10.964], [1.836, 0.709, 12.426], [7.877, 6.436, 6.715], [0.592, 8.653, 8.646], [1.877, 3.208, 10.273], [10.077, 9.801, 9.13], [9.028, 0.423, 9.599], [0.128, 6.766, 11.193], [6.569, 8.938, 12.686], [7.638, 0.006, 8.891], [7.946, 5.25, 11.351], [5.313, 8.749, 13.674], [3.407, 5.007, 6.582], [8.854, 4.558, 8.51], [0.856, 5.303, 11.39], [5.357, 8.448, 6.02], [7.888, 4.968, 12.986], [4.016, 9.436, 6.362], [1.139, 0.353, 17.257], [8.147, 7.855, 5.87], [7.968, 3.675, 6.251], [6.979, 1.038, 6.543], [7.304, 10.127, 7.364], [0.66, 1.485, 13.239], [5.132, 5.746, 10.003], [7.188, 10.411, 13.127], [4.506, 4.257, 7.498], [0.11, 7.644, 7.483], [5.345, 5.358, 8.411], [7.732, 7.884, 13.088], [3.329, 9.028, 7.81], [9.567, 7.525, 5.102], [6.842, 2.643, 6.879], [6.07, 1.404, 15.494], [9.858, 0.547, 13.523], [4.126, 0.502, 13.475], [8.452, 0.834, 12.741], [4.152, 4.634, 10.648], [1.259, 2.021, 14.634], [6.545, 5.789, 10.772], [1.284, 3.796, 11.642], [9.072, 6.316, 10.934], [3.378, 9.231, 11.574], [10.334, 3.63, 22.917], [3.141, 9.354, 17.637], [1.304, 8.491, 18.092], [10.332, 10.321, 21.392], [5.082, 9.203, 21.104], [0.215, 5.326, 14.768], [5.03, 6.195, 18.778], [5.082, 6.481, 20.905], [5.083, 3.951, 21.095], [6.83, 3.632, 22.914], [3.3, 5.215, 19.258], [8.582, 9.206, 21.099], [5.23, 3.326, 16.318], [6.832, 5.07, 21.385], [10.335, 6.437, 22.857], [10.33, 1.188, 22.868], [2.291, 9.124, 14.041], [1.581, 9.201, 21.1], [8.595, 6.133, 16.722], [4.748, 5.39, 16.786], [1.581, 7.729, 22.489], [3.469, 0.046, 19.2], [4.1, 2.429, 12.909], [8.583, 3.956, 21.103], [5.304, 10.123, 17.451], [6.087, 6.464, 14.969], [1.522, 6.202, 16.84], [7.184, 9.373, 17.835], [5.09, 1.23, 20.908], [8.582, 6.483, 20.902], [3.329, 8.877, 22.919], [6.827, 5.223, 19.236], [3.63, 7.672, 18.708], [7.071, 8.904, 15.818], [7.871, 7.306, 14.991], [1.582, 2.482, 22.493], [8.369, 6.482, 18.725], [5.082, 7.73, 22.492], [1.515, 3.644, 16.712], [9.946, 8.298, 15.471], [10.334, 5.068, 21.386], [3.333, 6.434, 22.861], [1.587, 6.478, 20.903], [10.33, 8.878, 22.916], [3.332, 10.315, 21.391], [10.259, 9.397, 17.068], [6.832, 6.438, 22.86], [6.833, 8.879, 22.917], [8.583, 1.236, 20.908], [5.143, 1.182, 18.817], [1.584, 3.949, 21.099], [9.007, 8.445, 18.356], [3.334, 3.628, 22.916], [3.333, 5.067, 21.386], [8.581, 7.733, 22.487], [5.084, 2.484, 22.49], [3.335, 1.186, 22.86], [7.931, 2.035, 16.462], [1.578, 1.229, 20.91], [3.374, 0.12, 16.016], [6.556, 7.581, 18.426], [6.832, 10.321, 21.392], [10.356, 4.929, 16.7], [8.658, 0.234, 17.017], [3.318, 6.195, 14.622], [8.583, 2.483, 22.494], [10.308, 5.643, 18.894], [4.274, 8.1, 16.184], [6.837, 1.188, 22.868], [9.36, 3.214, 16.896], [7.112, 3.735, 15.292], [1.807, 6.573, 18.727], [1.135, 7.443, 14.402], [0.32, 7.544, 12.557], [6.826, 0.116, 19.332], [2.208, 1.798, 16.438], [3.76, 2.973, 15.031], [2.147, 4.453, 14.785], [0.207, 2.768, 12.308], [2.52, 3.746, 12.751], [5.175, 10.056, 15.214], [6.539, 2.521, 17.796], [3.972, 2.39, 17.613]]}, "structure_after_r2SCAN": {"cell_angstrom": [10.5, 10.5, 28.0], "elements": "O O O O O O Si Si O Si Si O Si Si O O O Si O O O O O Si O Si O O O O O O Si O O Si Si Si O Si O O O O Si O O O Si O O Si Si Si O Si O O O Si O Si O O O Si O O O Si O O O Hf O Hf O O Hf O O O O O Hf Hf O O O O O O Hf O Hf O O O O Hf O O O O O O Hf Hf Hf Hf O O Hf O O O Hf Hf O O O Hf O O O Hf Hf Hf O Hf O O O Hf Hf O O Hf O O O O O Hf Yb O O Zr O Yb O O Zr O O", "tags": "01001011010111000000111110000110010111011001010100001110001000111111111121122112221212221211211211112221111212112222212221212222212112111211211111111111111", "positions_angstrom": [[6.141, 8.973, 7.376], [8.084, 2.298, 13.43], [9.391, 1.949, 9.136], [10.166, 5.298, 6.33], [0.711, 7.635, 9.946], [6.963, 2.756, 8.489], [8.351, 3.212, 9.247], [2.841, 9.997, 12.876], [1.742, 6.793, 5.558], [4.509, 8.734, 10.542], [8.683, 5.002, 6.936], [8.749, 0.586, 11.194], [7.15, 3.618, 13.643], [4.442, 6.671, 15.595], [5.403, 3.307, 6.531], [3.148, 7.397, 7.735], [1.824, 9.548, 8.06], [3.17, 6.574, 6.33], [3.683, 3.306, 8.509], [4.172, 9.455, 9.126], [5.989, 9.013, 11.186], [5.735, 3.37, 12.942], [8.158, 3.727, 10.769], [3.447, 3.248, 10.069], [4.413, 7.156, 10.244], [0.199, 6.823, 6.081], [8.494, 9.266, 6.652], [4.538, 7.1, 5.602], [6.724, 8.22, 5.081], [4.057, 2.073, 10.98], [1.762, 0.646, 12.376], [7.877, 6.436, 6.715], [0.592, 8.653, 8.646], [1.827, 3.206, 10.208], [10.077, 9.801, 9.13], [9.028, 0.424, 9.607], [0.103, 6.768, 11.208], [6.523, 8.954, 12.728], [7.638, 0.006, 8.891], [7.922, 5.248, 11.371], [5.257, 8.805, 13.709], [3.407, 5.007, 6.582], [8.854, 4.558, 8.51], [0.784, 5.277, 11.365], [5.357, 8.448, 6.02], [7.842, 4.95, 12.999], [4.016, 9.436, 6.362], [0.899, 0.514, 17.236], [8.147, 7.855, 5.87], [7.968, 3.675, 6.251], [6.979, 1.038, 6.543], [7.304, 10.127, 7.364], [0.636, 1.467, 13.207], [5.113, 5.736, 10.004], [7.172, 10.422, 13.118], [4.506, 4.257, 7.498], [0.11, 7.644, 7.483], [5.345, 5.358, 8.411], [7.656, 7.882, 13.178], [3.329, 9.028, 7.81], [9.567, 7.525, 5.102], [6.842, 2.643, 6.879], [5.998, 1.382, 15.5], [9.841, 0.536, 13.531], [4.032, 0.522, 13.484], [8.435, 0.843, 12.757], [4.106, 4.637, 10.631], [1.278, 2.054, 14.567], [6.516, 5.764, 10.789], [1.231, 3.773, 11.579], [9.032, 6.344, 10.982], [3.363, 9.209, 11.576], [10.19, 3.762, 22.941], [3.047, 9.424, 17.691], [1.19, 8.627, 18.104], [10.188, 10.452, 21.416], [4.939, 9.334, 21.129], [0.113, 5.4, 14.809], [4.899, 6.314, 18.832], [4.938, 6.612, 20.93], [4.939, 4.082, 21.12], [6.686, 3.762, 22.939], [3.155, 5.352, 19.296], [8.438, 9.337, 21.123], [5.106, 3.451, 16.356], [6.688, 5.2, 21.41], [10.191, 6.568, 22.881], [10.186, 1.318, 22.893], [2.259, 9.116, 14.049], [1.437, 9.332, 21.124], [8.473, 6.182, 16.773], [4.633, 5.466, 16.862], [1.438, 7.86, 22.513], [3.332, 0.162, 19.229], [4.066, 2.432, 12.913], [8.439, 4.087, 21.127], [5.165, 10.202, 17.497], [5.953, 6.517, 15.024], [1.333, 6.328, 16.918], [7.042, 9.46, 17.885], [4.946, 1.361, 20.932], [8.438, 6.614, 20.927], [3.185, 9.008, 22.943], [6.682, 5.332, 19.281], [3.494, 7.778, 18.766], [6.927, 8.94, 15.892], [7.738, 7.356, 15.086], [1.438, 2.613, 22.518], [8.241, 6.569, 18.762], [4.938, 7.861, 22.516], [1.416, 3.737, 16.622], [9.819, 8.373, 15.533], [10.19, 5.198, 21.41], [3.189, 6.565, 22.885], [1.443, 6.609, 20.927], [10.187, 9.009, 22.94], [3.188, 10.446, 21.415], [10.109, 9.492, 17.108], [6.688, 6.568, 22.884], [6.689, 9.01, 22.942], [8.439, 1.367, 20.932], [5.014, 1.276, 18.838], [1.44, 4.08, 21.123], [8.866, 8.515, 18.384], [3.19, 3.759, 22.94], [3.189, 5.198, 21.41], [8.438, 7.864, 22.512], [4.94, 2.614, 22.514], [3.191, 1.317, 22.884], [7.792, 2.08, 16.447], [1.434, 1.36, 20.935], [3.223, 0.165, 16.062], [6.427, 7.673, 18.481], [6.689, 10.452, 21.417], [10.256, 4.989, 16.718], [8.495, 0.296, 17.065], [3.169, 6.206, 14.696], [8.439, 2.614, 22.518], [10.166, 5.718, 18.965], [4.134, 8.144, 16.233], [6.693, 1.32, 22.892], [9.235, 3.272, 16.792], [6.928, 3.756, 15.269], [1.657, 6.702, 18.779], [1.032, 7.498, 14.496], [0.344, 7.515, 12.585], [6.679, 0.218, 19.368], [2.084, 1.858, 16.464], [3.748, 3.1, 14.977], [2.001, 4.431, 14.673], [0.172, 2.738, 12.264], [2.478, 3.727, 12.676], [5.043, 10.101, 15.248], [6.407, 2.585, 17.78], [3.854, 2.454, 17.593]]}, "run_times": ["melt and quench of 2 cells with the learned potential PET-MAD, 64 runs (155 atoms): 2,494 to 3,785 s each on 4 vCPUs (AMD EPYC, Intel Xeon).", "r²SCAN relaxation in VASP, 128 runs (155 atoms): 905 to 5,719 s each on 16 vCPUs (AMD EPYC, Intel Xeon).", "HSE06 single point in VASP, 4 runs (155 atoms): 1,157 to 1,692 s each on 16 vCPUs (AMD EPYC, Intel Xeon)."]}